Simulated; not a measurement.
{"formula": "CoNi4Ir", "space_group": "P-1", "property": "orbital make-up of the electronic states", "method": {"name": "r²SCAN, with Löwdin's projections of the states", "program": "our DFT code", "known_error": "In our tests on 61 crystals, our DFT code and VASP agreed within 0.05 eV on a centre and 1 point on a share nine times in ten, but another choice of orbitals often changes a share by 10 to 60% of itself, and typically moves a centre by 0.1 eV, or by 0.3 for an early metal's d and 0.7 for a metal's p."}, "notes": ["Our DFT code projects the states on free atoms' orbitals, made orthogonal by Löwdin's method, and our own script averages over energy, so counts and shares are approximate.", "A shell's centre is the mean energy of the middle 80% of its filled states, over all its element's atoms, and its marks are the means around their 10% and 90% points. Its count includes its share of the bonds, so a formally empty shell has one too.", "Energies are from the Fermi level, and states are counted down to −12 eV. A shell may have gaps between its marks, so its centre is a mean and needn't be a level. Weight in a distant band can pull a mark far out, and the centre too.", "Densities of states are of both spins, and are converged to about 5%, except beside narrow peaks and in dips. Those at the Fermi level are averaged over about 0.1 eV, so beside a steep edge they take in its tail.", "The rest of the states lies in shells that aren't named, such as most elements' outer s, or in no orbital, as between the atoms. Most metals' empty p shells aren't projected on, so their neighbours' counts and shares take in part of that weight.", "These states are calculated without spin–orbit coupling, which would split Ir 5d.", "The remaining notes are on the crystal's structure and ground state.", "r²SCAN puts the magnetic metals Cr, Fe and Co too low in energy beside many of their compounds, so one that has been made can seem unstable, most of all where that element is among its competing phases.", "The magnetic orders were compared without spin–orbit coupling, which is strong on Ir, and can change which is lowest.", "r²SCAN can give a metal moments that are too large, or that the real one lacks, and can choose the wrong order."], "values": {"filled_shells": {"Co 3d": {"electrons_per_atom": 7.7, "centre_eV": -3.04, "lower_mark_eV": -5.2, "upper_mark_eV": -0.8}, "Ni 3d": {"electrons_per_atom": 8.8, "centre_eV": -2.35, "lower_mark_eV": -4.5, "upper_mark_eV": -0.7}, "Ir 5d": {"electrons_per_atom": 8.1, "centre_eV": -3.67, "lower_mark_eV": -5.8, "upper_mark_eV": -0.8}}, "states_at_the_fermi_level_per_eV_per_atom": 0.82, "mean_states_per_eV_per_atom_in_ranges_from_the_fermi_level": {"−1.5 to 0 eV": 1.53, "−0.3 to 0 eV": 0.98, "0 to 0.3 eV": 0.86, "0 to 1.5 eV": 0.83}, "shares_at_the_fermi_level_percent": {"Ni 3d": 66, "Co 3d": 16, "Ir 5d": 10, "the rest": 8}, "states_at_the_fermi_level_per_eV_per_atom_of_its_element": {"Co 3d": 0.76, "Ni 3d": 0.8, "Ir 5d": 0.5}}, "structure": {"cell": {"a": 5.027, "b": 5.06, "c": 6.324, "alpha": 78.68, "beta": 78.64, "gamma": 60.3}, "sites": [["Co", "2i", 0.1356, 0.1414, 0.1721], ["Ni", "2i", 0.1388, 0.6328, 0.1663], ["Ni", "2i", 0.2461, 0.2524, 0.5002], ["Ni", "2i", 0.2481, 0.7522, 0.4958], ["Ni", "2i", 0.3544, 0.3683, 0.8327], ["Ir", "2i", 0.3598, 0.8657, 0.8304]], "relaxed_in": "r²SCAN", "starting_structure": "a calculated one from the Alexandria database"}, "ground_state": {"method": "r²SCAN", "program": "our DFT code", "energy_above_hull_meV_per_atom": 17, "magnetic_order": "ferromagnetic"}, "notes_on_the_results": {"notes": ["Within 1.5 eV of the Fermi level the density of states, per eV and atom and averaged over about 0.1 eV, is highest (2.71) at the lower end of that range. Within 1.5 eV of the Fermi level it is lowest (0.35) at the upper end of that range."]}, "run_times": {"this_property": ["Our DFT code, r²SCAN single point with density of states (12 atoms, 384 k-points, 2,475-point k-mesh for the density of states, spin-polarised): 6.7 min on 16 vCPUs (Intel Xeon)."]}}